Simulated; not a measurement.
{"formula": "BaMg4Pd2", "space_group": "P4_2/mnm", "property": "optical response and colour of a metal", "method": {"name": "r²SCAN", "program": "dft", "known_error": "In our tests on 21 metals, its reflectance near 633 nm missed the measured one by 4 percentage points in the median, but by 19 to 28 in copper, TiN and AuAl₂, and in an earlier test by 38 in VN."}, "notes": ["The spectrum is that of independent particles, without local fields or spin–orbit coupling. The free electrons' damping isn't calculated, but taken as 0.1 eV. The transitions between bands are smeared by 0.1 eV, and their lifetimes, which would smooth peaks and dips, are left out.", "A reflectance is a flat surface's at normal incidence, and the colour is that of its mirror reflection in daylight. They and ε are means over polarisations. The film is free-standing and has that mean ε, and the sunlight is AM1.5G. The sphere is far smaller than the wavelength, and a value for a range is a mean over photon energy.", "The lowest plasmon is taken as the first energy at which ε₁ rises through zero with an ε₂ under 2, or under 5 if that zero is sharp. The strongest peak of energy loss can lie far higher. Over 8 eV ε₁ often grazes zero, so the plasmon can be many eV wide, and another zero could have counted. Its energy hasn't been tested against measurement."], "structure": {"cell": {"a": 8.462, "c": 4.458}, "sites": [["Ba", "2a", 0, 0, 0], ["Mg", "8i", 0.1589, 0.5896, 0], ["Pd", "4f", 0.2716, 0.2716, 0]], "relaxed_in": "r²SCAN", "starting_structure": "a calculated one from the Alexandria database"}, "values": {"unscreened_plasma_energy_of_free_electrons_eV": 4.43, "least_unscreened_plasma_energy_over_polarisations_eV": 4.03, "polarisation_of_plasmon_and_onset": "along c", "lowest_plasmon_eV": 8.52, "interband_onset_eV": null, "reflectance_percent": {"450 nm": 59, "550 nm": 63, "633 nm": 66, "650 nm": 67}, "permittivity_at_633_nm": {"ε1": -9.2, "ε2": 13}, "interband_ε2": {"0.5 eV": 55, "0.75 eV": 39, "1 eV": 36, "1.25 eV": 30, "1.5 eV": 21, "2 eV": 12, "3 eV": 7.4, "5 eV": 2.6}, "plasmonic_quality_−ε1/ε2_at_633_nm": 0.72, "colour_CIELAB": {"L*": 83, "a*": 3, "b*": 3, "C*": 5}, "sunlight_absorbed_by_an_opaque_piece_percent": 33, "daylight_through_a_10_nm_film_percent": 35, "width_of_hyperbolic_range_eV": 0.0, "absorption_of_a_small_sphere_in_water_um2_per_um3": {"400 to 700 nm": 24, "700 to 1350 nm": 4.6}, "mean_interband_ε2_from_800_to_2500_nm": 35}, "ground_state": {"method": "r²SCAN", "program": "dft", "energy_above_hull_meV_per_atom": 10, "magnetic_order": "none"}, "notes_on_the_results": {"notes": ["The free electrons' plasma energy is 4.43 eV (4.0 across c and 5.1 along c). The plasmon is given for light polarised along c, where the crystal conducts best. With the transitions between bands, the lowest plasmon lies at 8.52 eV, where that polarisation's ε₁ rises through zero and ε₂, with the free electrons' part, is 1.3.", "For light polarised along c, the ε₂ of the transitions between bands is already over 1 at 0.3 eV, the lowest energy that is looked at, so no onset is given. A clear window, in which it stays under 1 just above the plasmon, is looked for only where the plasmon lies under 5 eV.", "At 633 nm, by axis, ε is −6.9 + 15i across c and −14 + 7.9i along c. Depending on the polarisation, it reflects 60% across c and 78% along c, a contrast of 18 points.", "Between 0.5 and 5 eV, a small sphere of it in water absorbs with its most prominent peak at 4.96 eV, where its cross-section for each volume is 171 μm² per μm³ and ε is −2.4 + 2.5i. The sphere's plasmon needs ε₁ near −3.5 and a small ε₂."]}, "run_times": {"this_property": ["r²SCAN single point with independent-particle optics (14 atoms, 180 k-points, 45-point k-mesh for the optics, 208 bands, k·p interpolation between the k-points): 2.5 min on 4 vCPUs (AMD EPYC)."]}}